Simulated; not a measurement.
{"formula": "LaCuAgSn2", "space_group": "I-4m2", "property": "electric field gradients and quadrupole couplings", "method": {"name": "r²SCAN", "program": "dft", "known_error": "In our tests on 74 crystals, 83 quadrupole couplings of various elements lay typically 10% from the measured ones, and within 25% four times in five, though small ones can be far off."}, "notes": ["The gradients are for atoms at rest. Vzz is the tensor's principal value of largest size. A coupling is the size of eQVzz/h, for the isotope's tabulated quadrupole moment Q (Stone, IAEA, INDC(NDS)-0833, 2021).", "Spin–orbit coupling is left out, which can move the gradients at and beside Sn. In our tests it moved some heavy elements' by next to nothing, and Bi's in Bi₂Se₃ by over half."], "caution": "Some of these results are doubtful; see the notes after them.", "values": {"sites": {"La": {"Vzz_1e21_V_per_m2": 3.03, "asymmetry": 0.0, "isotope": "139La", "quadrupole_coupling_size_MHz": 15.1, "highest_NQR_line_MHz": 3.23}, "Cu": {"Vzz_1e21_V_per_m2": -1.26, "asymmetry": 0.0, "Vzz_axis": "along c", "isotope": "63Cu", "quadrupole_coupling_size_MHz": 6.72, "highest_NQR_line_MHz": 3.36}, "Ag": {"Vzz_1e21_V_per_m2": -3.48, "asymmetry": 0.0}, "Sn": {"Vzz_1e21_V_per_m2": 9.86, "asymmetry": 0.0}}}, "structure": {"cell": {"a": 4.523, "c": 11.385}, "sites": [["La", "2a", 0, 0, 0], ["Cu", "2c", 0, 0.5, 0.25], ["Ag", "2d", 0, 0.5, 0.75], ["Sn", "4e", 0, 0, 0.377]], "relaxed_in": "r²SCAN", "starting_structure": "a calculated one from the Alexandria database"}, "ground_state": {"method": "r²SCAN", "program": "dft", "energy_above_hull_meV_per_atom": 39, "magnetic_order": "none"}, "notes_on_the_results": {"notes": ["By Löwdin's projections, Cu's d orbitals hold 9.77 electrons, and dxy + dx²−y² − (dxz + dyz)/2 − dz² is +0.02, with z along the axis of Vzz. These counts move charge from anions to cations, so they compare only between sites with like neighbours, and to about 0.03 electron. A positive imbalance makes Vzz more positive, but uneven p orbitals, which aren't counted, often outweigh it.", "At La, Ag and Sn, a coarser mesh of k-points may change the gradient by up to a quarter, or by 0.04 × 10²¹ V/m² where it is small."]}, "run_times": {"this_property": ["r²SCAN single point with electric field gradients (5 atoms, 3,888 k-points): 25 s on 16 vCPUs (AMD EPYC).", "r²SCAN single point with electric field gradients (5 atoms, 1,600 k-points): 27 s on 4 vCPUs (AMD EPYC).", "r²SCAN single point (5 atoms, 864 k-points): 36 s on 4 vCPUs (AMD EPYC).", "Together these used 11 vCPU-minutes."]}}